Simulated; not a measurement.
{"series": "Ions by the loss of C2H4 from M(C2H4)(CO)2, in the gas", "what_changes": "the central atom, M", "about": "These values are gathered from the members' own records, and the series may have further members that aren't given here. A pair of members is compared in the methods that have both. The methods disagree on it if two put it in opposite orders, each by more than any stated margin, and it's otherwise too close to tell if one is within that margin. Signs are counted likewise. A percentage is null where the mean size is within the margin. Agreement between methods doesn't show that they're right.", "quantities": [{"quantity": "the threshold at 0 K of dissociative ionisation, in eV", "methods_and_checks": ["A threshold is the least energy that an electron has to bring for the parts at rest, with no barrier or resonance calculated, and a negative one means that the step gives out energy. Single points in PySCF, in a triple-zeta basis with diffuse functions (quadruple zeta for CCSD(T)), on ωB97X-D3(BJ) structures, with a shared spin–orbit shift and, unless the value is vertical, zero-point energy. A member may never have been made. Each ion has the lowest form that any start reached. Other isomers weren't searched for, and may lie lower. The check that follows covers only the members that are marked as within it. On 16 measured thresholds of dissociative ionisation (of halomethanes, three hydrides and three carbonyls), ωB97M-V is off by a mean of 0.25 eV (2.1%), which passes the limit of 3% that was set beforehand, as do its trends."], "members": [{"member": "e⁻ + Mo(C2H4)(CO)2 → Mo(CO)2⁺ + C2H4 + 2 e⁻", "note": "CCSD(T) is unsure, since its triples move it by 1.07 eV for this value.", "ωB97M-V": 8.49, "PBE0-D3(BJ)": 9.06, "r²SCAN-D4": 9.31, "B2GP-PLYP-D3(BJ)": 9.22, "CCSD(T)": 8.79}, {"member": "e⁻ + Ru(C2H4)(CO)2 → Ru(CO)2⁺ + C2H4 + 2 e⁻", "note": "ωB97M-V is 0.45 eV from CCSD(T) for this value, so the main value is unsure. CCSD(T) is unsure, since its triples move it by 0.61 eV for this value.", "ωB97M-V": 8.71, "PBE0-D3(BJ)": 9.11, "r²SCAN-D4": 9.33, "B2GP-PLYP-D3(BJ)": 9.47, "CCSD(T)": 9.16}, {"member": "e⁻ + Ni(C2H4)(CO)2 → Ni(CO)2⁺ + C2H4 + 2 e⁻", "note": "ωB97M-V is 0.78 eV from CCSD(T) for this value, so the main value is unsure. CCSD(T) is unsure, since its triples move it by 1.34 eV for this value.", "ωB97M-V": 8.58, "PBE0-D3(BJ)": 8.96, "r²SCAN-D4": 9.95, "B2GP-PLYP-D3(BJ)": 10.55, "CCSD(T)": 9.36}, {"member": "e⁻ + Pt(C2H4)(CO)2 → Pt(CO)2⁺ + C2H4 + 2 e⁻", "ωB97M-V": 9.84, "PBE0-D3(BJ)": 10.23, "r²SCAN-D4": 10.56, "B2GP-PLYP-D3(BJ)": 10.32, "CCSD(T)": 10.1}], "agreement": {"margin": 0.05, "all methods": {"on_each_member's_sign": {"agree": 4, "disagree": 0}, "on_each_pair's_order": {"agree": 2, "disagree": 3, "too_close_to_tell": 1}}, "PBE0-D3(BJ) against ωB97M-V": {"on_each_member's_sign": {"agree": 4, "disagree": 0}, "on_each_pair's_order": {"agree": 4, "disagree": 1, "too_close_to_tell": 1}, "mean_difference": 0.435, "mean_absolute_difference_as_percent_of_the_mean_size": 4.9, "mean_absolute_difference_in_changes_between_members_as_percent_of_their_mean_size": 13.9}, "r²SCAN-D4 against ωB97M-V": {"on_each_member's_sign": {"agree": 4, "disagree": 0}, "on_each_pair's_order": {"agree": 4, "disagree": 1, "too_close_to_tell": 1}, "mean_difference": 0.882, "mean_absolute_difference_as_percent_of_the_mean_size": 9.9, "mean_absolute_difference_in_changes_between_members_as_percent_of_their_mean_size": 56.2}, "B2GP-PLYP-D3(BJ) against ωB97M-V": {"on_each_member's_sign": {"agree": 4, "disagree": 0}, "on_each_pair's_order": {"agree": 4, "disagree": 2}, "mean_difference": 0.985, "mean_absolute_difference_as_percent_of_the_mean_size": 11.1, "mean_absolute_difference_in_changes_between_members_as_percent_of_their_mean_size": 107.7}, "CCSD(T) against ωB97M-V": {"on_each_member's_sign": {"agree": 4, "disagree": 0}, "on_each_pair's_order": {"agree": 5, "disagree": 1}, "mean_difference": 0.447, "mean_absolute_difference_as_percent_of_the_mean_size": 5.0, "mean_absolute_difference_in_changes_between_members_as_percent_of_their_mean_size": 40.9}}}, {"quantity": "the threshold at 0 K of dissociative attachment, with the electron on what remains, in eV", "methods_and_checks": ["A threshold is the least energy that an electron has to bring for the parts at rest, with no barrier or resonance calculated, and a negative one means that the step gives out energy. Single points in PySCF, in a triple-zeta basis with diffuse functions (quadruple zeta for CCSD(T)), on ωB97X-D3(BJ) structures, with a shared spin–orbit shift and, unless the value is vertical, zero-point energy. A member may never have been made. Each ion has the lowest form that any start reached. Other isomers weren't searched for, and may lie lower. Thresholds of attachment aren't checked against measurements."], "members": [{"member": "e⁻ + Mo(C2H4)(CO)2 → Mo(CO)2⁻ + C2H4", "ωB97M-V": 0.77, "PBE0-D3(BJ)": 0.72, "r²SCAN-D4": 0.6, "B2GP-PLYP-D3(BJ)": 0.75, "CCSD(T)": 0.52}, {"member": "e⁻ + Ru(C2H4)(CO)2 → Ru(CO)2⁻ + C2H4", "ωB97M-V": 0.32, "PBE0-D3(BJ)": 0.29, "r²SCAN-D4": 0.23, "B2GP-PLYP-D3(BJ)": 0.27, "CCSD(T)": 0.2}, {"member": "e⁻ + Ni(C2H4)(CO)2 → Ni(CO)2⁻ + C2H4", "note": "The double hybrid lies 1.96 eV outside the other functionals' range for this value. Either side may be wrong, as where one determinant describes a species badly. In the reference determinant of CCSD(T), Ni(CO)2⁻ is a mixture of spins (⟨S²⟩ is 1.10, against 0.75 for a pure doublet), which makes CCSD(T) and B2GP-PLYP-D3(BJ) less sure.", "ωB97M-V": 0.9, "PBE0-D3(BJ)": 0.79, "r²SCAN-D4": 0.87, "B2GP-PLYP-D3(BJ)": 2.86, "CCSD(T)": 1.11}, {"member": "e⁻ + Pt(C2H4)(CO)2 → Pt(CO)2⁻ + C2H4", "ωB97M-V": 0.3, "PBE0-D3(BJ)": 0.16, "r²SCAN-D4": 0.07, "B2GP-PLYP-D3(BJ)": 0.27, "CCSD(T)": 0.16}], "agreement": {"margin": 0.05, "all methods": {"on_each_member's_sign": {"agree": 4, "disagree": 0}, "on_each_pair's_order": {"agree": 5, "disagree": 0, "too_close_to_tell": 1}}, "PBE0-D3(BJ) against ωB97M-V": {"on_each_member's_sign": {"agree": 4, "disagree": 0}, "on_each_pair's_order": {"agree": 5, "disagree": 0, "too_close_to_tell": 1}, "mean_difference": -0.0825, "mean_absolute_difference_as_percent_of_the_mean_size": 14.4, "mean_absolute_difference_in_changes_between_members_as_percent_of_their_mean_size": 17.3}, "r²SCAN-D4 against ωB97M-V": {"on_each_member's_sign": {"agree": 4, "disagree": 0}, "on_each_pair's_order": {"agree": 5, "disagree": 0, "too_close_to_tell": 1}, "mean_difference": -0.13, "mean_absolute_difference_as_percent_of_the_mean_size": 22.7, "mean_absolute_difference_in_changes_between_members_as_percent_of_their_mean_size": 30.2}, "B2GP-PLYP-D3(BJ) against ωB97M-V": {"on_each_member's_sign": {"agree": 4, "disagree": 0}, "on_each_pair's_order": {"agree": 5, "disagree": 0, "too_close_to_tell": 1}, "mean_difference": 0.465, "mean_absolute_difference_as_percent_of_the_mean_size": 90.0, "mean_absolute_difference_in_changes_between_members_as_percent_of_their_mean_size": 268.4}, "CCSD(T) against ωB97M-V": {"on_each_member's_sign": {"agree": 4, "disagree": 0}, "on_each_pair's_order": {"agree": 5, "disagree": 0, "too_close_to_tell": 1}, "mean_difference": -0.075, "mean_absolute_difference_as_percent_of_the_mean_size": 31.4, "mean_absolute_difference_in_changes_between_members_as_percent_of_their_mean_size": 62.2}}}]}